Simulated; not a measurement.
{"formula": "ErFe2B2", "space_group": "I4/mmm", "property": "magnetic ground state among collinear orders", "method": {"name": "r²SCAN", "program": "our DFT code", "known_error": "On metals of V to Ni other than oxides and halides in our tests, it told rightly whether a magnet has a net moment or is an antiferromagnet in 82 of 96, made strong magnets' net moments 14% too large on average, and gave moments to 13 of 22 that have no magnetic order. Its competing phases and elements may have used one too. Put on one zero, their energies agreed within 0.13 meV per atom in nine of ten, but about one magnetic run in fifty ended in another state."}, "notes": ["The moments are spins alone, and a site's is that within a sphere whose radius is about 0.4 of its atom's shortest bond.", "The polarisation is averaged over about 0.1 eV.", "Moments that are too large can reverse the polarisation's sign, as they do in iron.", "Er is calculated as trivalent, with its 4f electrons held in the core, so their moment and levels are left out. Its PAW file is pslibrary's, regenerated with an added f projector that was set by agreement with VASP.", "r²SCAN puts the magnetic metals Cr, Fe and Co too low in energy beside many of their compounds, so one that has been made can seem unstable, most of all where that element is among its competing phases.", "In our tests r²SCAN made most magnetic metals' net moments too large, a few by over half. A weak moment can be several times too large, and even a large one may not be real."], "caution": "Some of these results are doubtful; see the notes after them.", "structure": {"cell": {"a": 3.46, "c": 9.474}, "sites": [["Er", "2a", 0, 0, 0], ["Fe", "4d", 0, 0.5, 0.25], ["B", "4e", 0, 0, 0.386]], "relaxed_in": "r²SCAN", "starting_structure": "a measured one from the Crystallography Open Database"}, "values": {"magnetic_order_without_4f_moments": "ferromagnetic", "kind_of_order_is_decided_in_this_method": true, "net_moment_without_4f_moments_μB_per_formula_unit": 3.22, "magnetisation_without_4f_moments_T": 0.66, "site_moments_without_4f_moments_μB": {"Er": -0.06, "Fe": 1.83, "B": -0.15}, "spin_polarisation_at_fermi_level_percent_without_4f_moments": 29, "list_of_orders": [{"order": "parallel spins", "energy_meV_per_magnetic_atom": 0}, {"order": "spins opposed in none of the Fe–Fe pairs at 2.45 Å and all at 4.74 Å", "energy_meV_per_magnetic_atom": 9.8}, {"order": "spins opposed in 1/4 of the Fe–Fe pairs at 2.45 Å and none at 4.74 Å", "energy_meV_per_magnetic_atom": 108}, {"order": "spins opposed in half of the Fe–Fe pairs at 2.45 Å and half at 4.74 Å", "energy_meV_per_magnetic_atom": 134}, {"order": "spins opposed in all of the Fe–Fe pairs at 2.45 Å and none at 4.74 Å", "energy_meV_per_magnetic_atom": 286}]}, "ground_state": {"method": "r²SCAN", "program": "our DFT code", "energy_above_hull_meV_per_atom": 46}, "notes_on_the_results": {"notes": ["By their coarse meshes of k-points, the list's energies can be several meV off.", "This is the lowest state found from 15 collinear starts. The list's distances and energies, per Fe, are from rougher runs with fewer k-points, on the structure relaxed from parallel spins. With the two compared states relaxed and with the full k-points, the best other state lies 7.7 meV per Fe higher. The list leaves out further states, from +156 up."]}}